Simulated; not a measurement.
{"formula": "BaTiO3", "space_group": "Amm2", "property": "vacancy", "of": {"defect": "Ti vacancy", "charge": 0}, "method": {"name": "r²SCAN supercell, relaxed in a fixed cell", "program": "dft", "known_error": "In 25 pure metals the vacancy's energy was 0.3 eV from the measured one on average and up to 1.1 eV off, and five vacancies other than O's in compounds with a gap were 0.2 to 1.1 eV too low; no alloy or metallic compound was checked, and of magnetic compounds only two oxides, whose O vacancies were 0.3 and 0.9 eV too high."}, "notes": ["Those differ slightly, which adds to the error of any difference between the runs, and can by itself fail a check.", "It is in a supercell of 80 atoms that repeats every 11.3 Å.", "In the compound the chemical potential of Ti is at most its element's, and wherever it is lower, the vacancy costs less by as much.", "Only the neutral defect was calculated, though in a crystal with a gap a charged one may cost less.", "The remaining notes are on the crystal's structure and ground state.", "The gap in r²SCAN is typically 20 to 30% too narrow, by our tests."], "caution": "Some of these results are doubtful; see the notes after them.", "structure": {"cell": {"a": 3.963, "b": 5.716, "c": 5.749}, "sites": [["Ba", "2a", 0, 0, 0], ["Ti", "2b", 0.5, 0, 0.4844], ["O", "2a", 0, 0, 0.5181], ["O", "4e", 0.5, 0.243, 0.2713]], "relaxed_in": "r²SCAN", "starting_structure": "a measured one from the Crystallography Open Database"}, "values": {"formation_energy_with_its_atom_put_in_its_element_eV": 13.51, "the_same_with_no_atom_moved_eV": 17.04, "element_as": "ω-Ti (space group P6/mmm, lower in r²SCAN than its usual form)", "change_of_net_moment_muB": 2.0}, "ground_state": {"method": "r²SCAN", "program": "dft", "energy_above_hull_meV_per_atom": 0, "magnetic_order": "none"}, "notes_on_the_results": {"notes": ["Relaxing moves the nearest atoms: 6 O by between 0.96 Å inwards and 0.37 Å outwards. That counts only the distance from the site, and the whole move is up to 2.37 Å. The distances that shorten by 0.4 Å or more, to under 3.6 Å, are 1 O–Ti from 2.21 to 1.79 Å, 1 O–O from 2.81 to 1.23 Å, 2 Ba–O from 4.92 to 2.99 Å, 2 Ba–O from 4.85 to 3.36 Å, 1 O–Ti from 4.64 to 2.83 Å, 1 O–Ti from 4.37 to 3.36 Å and 8 more, which may include new bonds.", "The crystal's gap in r²SCAN is 2.66 eV, and the vacancy leaves 2.0 empty states in it, about 0.6 eV above the valence band.", "Many real oxides, nitrides and halides trap a hole on one or two anions beside a cation's vacancy, and a functional without exact exchange tends to spread it. So such a vacancy's empty levels may lie much deeper in the gap, and nothing here shows that it is a shallow acceptor.", "One Ti lies 7.9 Å away, about as far as the supercell reaches, yet its bond to one O, which is 5.9 Å from the defect, goes from 2.21 to 1.98 Å. So the distortion may be that of the defect and its copies together, and a lone one's may differ. A learned potential (PET-OMat) gave DFT its first guess. It also pushed the atoms around this vacancy to look for other minima, and found seven low ones, of which DFT took the six lowest. One of those led DFT to the form that counts. Such a search can miss a still lower one. Six further starting structures for DFT had a new bond or two between the vacancy's anions. Those gave no clearly lower form. Also relaxed: the same site from another pushed guess, 0.03 eV higher (its largest move is O's 1.31 Å and its shortest new contact is O–O at 1.23 Å); the same site from a starting structure with bonded anions, 0.05 eV higher (its largest move is O's 0.85 Å and its shortest new contact is O–O at 1.23 Å); the same site from another pushed guess, 0.10 eV higher (its largest move is O's 1.36 Å and its shortest new contact is O–O at 1.23 Å); the same site from another pushed guess, 0.13 eV higher; the same site from another pushed guess, 1.16 eV higher; the same site from the undistorted crystal, 1.44 eV higher; the same site from a starting structure with bonded anions, 1.51 eV higher; the same site from a starting structure with bonded anions, 2.14 eV higher."]}, "run_times": {"this_property": ["The learned potential PET-OMat, relaxations of a supercell with a vacancy (79 atoms, 1 defect position): 1.8 min on 16 vCPUs (Intel Xeon).", "r²SCAN relaxation in a fixed cell, 25 runs (8 k-points): from 32 s (79 atoms, 7 steps) to 4.0 min (79 atoms, spin-polarised, 13 steps) on 16 vCPUs (AMD EPYC), summing to 40 min.", "r²SCAN single point, 31 runs: from 32 s to 5.4 min (both of those: 79 atoms, 8 k-points, spin-polarised) on 16 vCPUs (AMD EPYC), summing to 32 min.", "r²SCAN single point, 2 runs (5 atoms): 5 s (128 k-points) and 7 s (256 k-points) on 4 vCPUs (AMD EPYC).", "r²SCAN single point, 10 runs (79 atoms, 8 k-points, spin-polarised): 2.0 to 3.0 min each on 16 vCPUs (AMD EPYC), summing to 24 min.", "Together these used 26 vCPU-hours.", "Its runs, timed or not, include those on the perfect crystal, but not any shared ones behind its element's energy."]}}